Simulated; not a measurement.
{"formula": "Ba2CeS4", "space_group": "Pbam", "property": "refractive index and optical absorption", "method": {"name": "r²SCAN+rVV10 by independent particles, moved to HSE06's gap, without excitons, local fields, phonons or spin–orbit coupling", "program": "dft", "known_error": "In our tests on 54 crystals with direct gaps over 1.2 eV, it missed the refractive index measured below the gap by 3% on average, while Abbe numbers were about a quarter too high, and absorption near the edge was often only half the measured."}, "notes": ["r²SCAN+rVV10 misplaces the f levels of Ce, so the transitions from or to them are unreliable.", "The onsets share the error of HSE06's gap. In our three tests on gaps that end in an empty f level, HSE06 without spin–orbit coupling lay 0 to 1.1 eV above the measured optical gap.", "The remaining notes are on the crystal's structure and ground state.", "r²SCAN leaves the 4f electron of trivalent Ce at the Fermi level, which can make an insulator a metal. A partly filled 4f shell has several states in r²SCAN, and a calculation can end in one that is up to 0.1 eV per atom above the lowest.", "The gap in r²SCAN+rVV10 is typically 20 to 30% too narrow, by our tests."], "caution": "Some of these results are doubtful; see the notes after them.", "values": {"refractive_index_at_long_wavelengths": 2.33, "electronic_permittivity": 5.42, "refractive_index_at_589_nm": 2.55, "refractive_index_at_589_nm_by_polarisation": {"along a": 2.47, "along b": 2.56, "along c": 2.62}, "birefringence_at_long_wavelengths": 0.076, "birefringence_at_589_nm": 0.146, "abbe_number": null, "onset_of_direct_absorption_at_1_per_μm_eV": 2.51, "onset_above_band_gap_eV": 0.18, "onset_of_direct_absorption_at_10_per_μm_eV": 2.81, "direct_absorption_at_589_nm_per_μm": 0, "efficiency_of_an_ideal_solar_cell_0.5_μm_thick_by_direct_absorption_percent": 11.8}, "structure": {"cell": {"a": 7.717, "b": 12.336, "c": 4.35}, "sites": [["Ba", "4g", 0.08, 0.3193, 0], ["Ce", "2b", 0, 0, 0.5], ["S", "4g", 0.2164, 0.0509, 0], ["S", "4h", 0.1343, 0.8016, 0.5]], "relaxed_in": "r²SCAN+rVV10", "starting_structure": "a calculated one from the Alexandria database"}, "ground_state": {"method": "r²SCAN+rVV10", "program": "dft", "energy_above_hull_meV_per_atom": 6, "magnetic_order": "none"}, "notes_on_the_results": {"notes": ["Every transition is moved up by 0.99 eV, which makes the least direct gap 2.38 eV, as in HSE06. The band gap in HSE06 is 2.33 eV, and without phonons nothing is absorbed between the two.", "The transition across r²SCAN+rVV10's least direct gap, at Γ, is forbidden or nearly so: its Kane energy 2|p|²/m is under 0.01 eV. The first transition at that point whose mean Kane energy is 1 eV or more lies 2.18 eV higher.", "The polarisations' onsets lie close together: their spread, from where one reaches 1 per μm to where all do, is 0.03 eV.", "Up to 9 eV, the mean ε₂, smoothed by 0.1 eV, has peaks of 4.5 at 3.4 eV and 7.5 at 8.2 eV.", "The mean index rises by 0.3637 from 656 to 486 nm, for an Abbe number of 4.3, which doesn't count, since the crystal absorbs at or near those wavelengths.", "Sunlight (AM1.5G) offers 8.5 mA/cm² above the band gap of 2.33 eV, of which a film 500 nm thick on a mirror, with no reflection at its front, absorbs 6.3 by direct transitions. With only the radiative loss of a perfect absorber with that gap, a film's efficiency would be 11.8%.", "Spin–orbit coupling, which is left out, narrows the least direct gap by 0.06 eV, and may move the onsets by as much.", "The remaining notes are on the crystal's structure and ground state.", "Its Ce comes out tetravalent, with no moment, which is doubtful in a compound without N, O, F or Cl: in our tests Ce was trivalent in all 30 such compounds that had a gap and a measured structure, though most of their formulas ask for that. So the real crystal, if it exists, may have moments on Ce, and then a narrower gap or none, whatever the method's usual error."]}, "run_times": {"this_property": ["HSE06 single point with band energies (14 atoms, 54 k-points, bands at 7 k-points): 2.3 min on 32 vCPUs (AMD EPYC).", "r²SCAN+rVV10 single point with independent-particle optics (14 atoms, 48 k-points, 24-point k-mesh for the optics, 173 bands, k·p interpolation between the k-points): 66 s on 4 vCPUs (Intel Xeon).", "r²SCAN+rVV10 single point with independent-particle optics (14 atoms, 48 k-points, 1 k-point for the optics, 67 empty bands): 49 s on 4 vCPUs (Intel Xeon).", "Together these used 81 vCPU-minutes."]}}